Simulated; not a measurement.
{"formula": "Bi1.75V0.25Te3", "space_group": "R-3m", "property": "random alloy", "of": {"alloy": "(Bi1-xVx)2Te3", "x": 0.125}, "method": {"name": "r²SCAN+rVV10 on a special quasirandom cell of 60 atoms, at 0 K and without the entropy of mixing; the gap is HSE06's without spin–orbit coupling, from that cell's highest filled level to its lowest empty one", "program": "The DFT code, and icet 4.0 for the arrangement", "known_error": "We have no test on such alloys, and in our tests on seven alloys with a gap and no moments, whose interaction parameters were between 0 and 0.25 eV, those lay 0.03 eV from measured or fitted values on average, usually above."}, "notes": ["Without a U, r²SCAN's gap in a compound with moments on an open d shell can be several times too narrow, or missing.", "r²SCAN+rVV10 can choose the wrong magnetic order for an end member, or give one to a crystal that really has none.", "Spin–orbit coupling is left out, which may narrow the gap.", "The cell holds only 3 V atoms, so it is a rough stand-in for a random alloy.", "The distances are means over each shared site's 6 nearest atoms.", "The formation energy is relative to rhombohedral Bi, bcc V and trigonal Te.", "Our list of phases has no other structure of this formula, so none was compared."], "values": {"band_gap_eV": null, "mixing_energy_meV_per_atom": 9.8, "interaction_parameter_eV_per_shared_site": 0.224, "formation_energy_eV_per_atom": -0.281, "net_spin_moment_μB_per_atom": 0.1, "mean_sizes_of_spin_moments_in_atomic_spheres_μB": {"V": 2.15}, "density_g_per_cm3": 7.44, "volume_Å3_per_atom": 33.98, "volume_above_vegards_law_percent": 0.7, "mean_nearest_neighbour_distances_Å": {"Bi–Te": 3.15, "V–Te": 2.85}}, "structure": {"cell": {"a": 4.342, "c": 31.211}, "sites": [[{"Bi": 0.875, "V": 0.125}, "6c", 0, 0, 0.3977], ["Te", "3a", 0, 0, 0], ["Te", "6c", 0, 0, 0.2156]], "relaxed_in": "r²SCAN+rVV10", "starting_structure": "one between the relaxed Bi2Te3 and V2Te3, both begun in the structure of Bi2Te3, which is a measured one from the Crystallography Open Database"}, "ground_state": {"method": "r²SCAN+rVV10", "program": "dft", "energy_above_hull_meV_per_atom": 26}, "notes_on_the_results": {"notes": ["Its gap in HSE06 has no value. For this cell, the quick way to the hybrid's levels needs more memory than its run had here, and the other way might outlast the hours that it's given.", "By a learned potential, V2Te3 would distort in this structure and gain 27 meV per atom. Its energy and volume leave that out, while the alloy's cell was free to distort, so the mixing energy may be too low, and the departure from Vegard's law may be the distortion's.", "Among measured and predicted phases the hull is of another form of Bi2Te3 (R-3m), V3Te4 (C2/m) and VTe2 (Pa-3), and lies 16 meV per atom below the end members in this structure, from which the mixing energy is taken.", "The cell's spins were started in the ferromagnetic order that was found for V2Te3. No other start was tried, so a lower state may exist, and a real alloy's spins may be disordered. The mixing energy is taken from each end member's own lowest state, which for Bi2Te3 has no moments.", "The structure is the supercell's average, in Bi2Te3's symmetry, and the atoms lie up to 0.44 Å from its sites. A learned potential took the relaxation's first steps, and DFT finished it."]}, "run_times": {"this_property": ["r²SCAN+rVV10 single point, 24 runs: from 7 s (5 atoms, 338 k-points, light settings) to 50 s (5 atoms, 288 k-points, spin-polarised, light settings) on 4 vCPUs (Intel Xeon), summing to 9.4 min.", "r²SCAN+rVV10 single point, 13 runs (spin-polarised): from 11 s (10 atoms, 121 k-points, light settings) to 91 s (10 atoms, 144 k-points, light settings) on 16 vCPUs (Intel Xeon), summing to 7.7 min.", "r²SCAN+rVV10 single point (60 atoms, 48 k-points, spin-polarised): 75 min on 32 vCPUs (AMD EPYC).", "r²SCAN+rVV10 relaxation, 6 runs (5 atoms): from 28 s (64 k-points, 5 steps) to 2.1 min (100 k-points, spin-polarised, 9 steps) on 4 vCPUs (Intel Xeon), summing to 5.8 min.", "r²SCAN+rVV10 relaxation, 13 runs: from 31 s (5 atoms, 338 k-points, 8 steps) to 8.2 min (20 atoms, 80 k-points, spin-polarised, 16 steps) on 16 vCPUs (Intel Xeon), summing to 30 min.", "r²SCAN+rVV10 relaxation (60 atoms, 3×3×3 k-mesh, spin-polarised, 7 steps): 3.1 h on 32 vCPUs (AMD EPYC).", "r²SCAN+rVV10 single point with band energies, 2 runs (5 atoms, 144 k-points): 8 s (bands at 23 k-points) and 20 s (bands at 94 k-points) on 4 vCPUs (Intel Xeon).", "r²SCAN+rVV10 single point with band energies (5 atoms, 735 k-points, bands at 482 k-points, spin-polarised): 38 s on 16 vCPUs (Intel Xeon).", "r²SCAN+rVV10 single point with band energies, 3 runs (60 atoms, 48 k-points, spin-polarised): from 76 min (bands at 38 k-points) to 2.4 h (bands at 68 k-points) on 32 vCPUs (AMD EPYC), summing to 5.8 h.", "r²SCAN+rVV10+SOC single point with band energies (5 atoms, 100 k-points, bands at 6 k-points): 28 s on 4 vCPUs (Intel Xeon).", "r²SCAN+rVV10+SOC single point with band energies (5 atoms, 100 k-points, with a search for the band edges over many further k-points): 66 s on 16 vCPUs (Intel Xeon).", "The learned potential PET-OMat, first guess at the structure, which DFT may not use (5 atoms): 12 s on 4 vCPUs (AMD EPYC).", "The learned potential PET-OMat, relaxations of the shaken end members, with the choice of their supercell (60 atoms): 57 s on 4 vCPUs (AMD EPYC).", "icet and the learned potential PET-OMat, search for a special quasirandom structure, and its relaxation to start DFT from (60 atoms): 1.8 min on 4 vCPUs (AMD EPYC).", "The DFT code, check of an input that wasn't run, unfinished: 47 s on 32 vCPUs (AMD EPYC).", "Together these used 337 vCPU-hours.", "Of these, the runs added for a random alloy's supercell (methods run: r²SCAN+rVV10, a learned potential) used 337 vCPU-hours.", "A calculation may also rest on runs that weren't added for it.", "Its runs, timed or not, include those on its pure end members."]}}